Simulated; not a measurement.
{"formula": "Ca2NpMoO6", "space_group": "P2_1/c", "property": "refractive index and optical absorption", "method": {"name": "r²SCAN+U by independent particles, moved to HSE06's gap, without excitons, local fields, phonons or spin–orbit coupling", "program": "dft", "known_error": "We have no test on magnets, and in our tests on 54 other crystals with direct gaps over 1.2 eV, it missed the refractive index measured below the gap by 3% on average."}, "notes": ["In a magnet one shift for all transitions is crude, and those within an ion's own shell, which colour many such crystals, are missing. With Np, spin–orbit coupling could lower the edge by anything from almost nothing to about 1.2 eV, and no value from this spectrum is corrected for that. If p, d or f levels of Np form a band edge, spin–orbit coupling mixes them, which can brighten a weak or forbidden transition, though not one that parity forbids. r²SCAN+U misplaces the f levels of Np, so the transitions from or to them are unreliable.", "Spin–orbit coupling, which is left out, splits a partly filled f shell, and may change the gap and this spectrum markedly.", "The onsets share the error of HSE06's gap. We have no test on such magnets, and in our tests on four magnetic dioxides of actinides HSE06 missed the measured gap by 0.3 eV on average.", "Coordinates of k are in the reciprocal axes of the conventional cell.", "The remaining notes are on the crystal's structure and ground state.", "A partly filled 5f shell has several states in r²SCAN, and a calculation can end in one that is up to 0.1 eV per atom above the lowest, with another gap and another ranking of the magnetic orders.", "The ground state's moments on neptunium are the spins alone, without the orbital moments that spin–orbit coupling brings. The real moments on neptunium, and their order, may be quite different, or they may vanish.", "r²SCAN puts the filled 5f levels of neptunium too high and the empty ones too low, so the real gap may be much wider than r²SCAN's, as it was by 1.5 to 2 eV in our tests of three dioxides.", "r²SCAN+U can choose the wrong magnetic order, or give one to a crystal that really has none."], "caution": "Some of these results are doubtful; see the notes after them.", "values": {"refractive_index_at_long_wavelengths": 2.36, "electronic_permittivity": 5.58, "refractive_index_at_589_nm": 3.08, "refractive_index_at_589_nm_by_polarisation": {"along b": 3.0, "at 11° from a": 3.12, "at 46° from c": 3.13}, "birefringence_at_long_wavelengths": 0.054, "birefringence_at_589_nm": 0.136, "abbe_number": null, "onset_of_direct_absorption_at_1_per_μm_eV": 1.75, "onset_above_band_gap_eV": 0.12, "onset_of_direct_absorption_at_10_per_μm_eV": 2.05, "direct_absorption_at_589_nm_per_μm": 18, "efficiency_of_an_ideal_solar_cell_0.5_μm_thick_by_direct_absorption_percent": 25.2}, "structure": {"cell": {"a": 5.606, "b": 5.844, "c": 9.798, "beta": 124.4}, "sites": [["Ca", "4e", 0.2662, 0.056, 0.7504], ["Np", "2a", 0, 0, 0], ["Mo", "2d", 0.5, 0, 0.5], ["O", "4e", 0.1362, 0.051, 0.2527], ["O", "4e", 0.2555, 0.6969, 0.061], ["O", "4e", 0.3681, 0.199, 0.0607]], "relaxed_in": "r²SCAN+U (U = 2.7 eV on Mo)", "starting_structure": "a calculated one from the Alexandria database"}, "ground_state": {"method": "r²SCAN+U", "program": "dft", "energy_above_hull_meV_per_atom": 25, "magnetic_order": "ferromagnetic"}, "notes_on_the_results": {"notes": ["Every transition is moved up by 0.60 eV, which makes the least direct gap 1.63 eV, as in HSE06. That is also its band gap.", "The transition across r²SCAN+U's least direct gap, at the zone-boundary point k = (0.5, 0, 0), is forbidden or nearly so: its Kane energy 2|p|²/m is under 0.01 eV. No transition at that point up to 3.0 eV higher has a mean Kane energy of 1 eV.", "The polarisations' onsets lie close together: their spread, from where one reaches 1 per μm to where all do, is 0.02 eV.", "Up to 9 eV, the mean ε₂, smoothed by 0.1 eV, has peaks of 4.7 at 2.2 eV, 4.1 at 2.8 eV, 0.61 at 3.9 eV and 3.8 at 6.0 eV.", "Light of 589 nm lies above the direct gap, so the index there is the real part of a complex one, which we haven't tested and which can change fast with the wavelength. The mean index doesn't rise from 656 nm to 486, where it is 2.71 and 2.57, so it has no Abbe number.", "Sunlight (AM1.5G) offers 24.7 mA/cm² above the band gap of 1.63 eV, of which a film 500 nm thick on a mirror, with no reflection at its front, absorbs 20.7. With only the radiative loss of a perfect absorber with that gap, a film's efficiency would be 25.2%.", "HSE06 can hold up moments and open a false gap in a compound of a 4d or 5d metal that is really a metal, as many ruthenates and molybdates are."]}, "run_times": {"this_property": ["HSE06 single point with band energies, 2 runs (20 atoms, 36 k-points, bands at 8 k-points, spin-polarised): 5.8 to 10 min each on 16 vCPUs (Intel Xeon).", "PBEsol+U single point, 2 runs (20 atoms, 12 k-points, spin-polarised): 22 s to 2.3 min each on 4 vCPUs (Intel Xeon).", "PBEsol+U search for the lowest filling of the orbitals (20 atoms, 12 k-points, spin-polarised, light settings): 2.5 min on 4 vCPUs (Intel Xeon).", "r²SCAN+U single point with independent-particle optics (20 atoms, 160 k-points, 112 empty bands, k·p interpolation between the k-points, spin-polarised): 18 min on 32 vCPUs (Intel Xeon).", "r²SCAN+U single point with independent-particle optics (20 atoms, 160 k-points, 1 k-point for the optics, 80 empty bands, spin-polarised): 92 s on 16 vCPUs (Intel Xeon).", "Together these used 15 vCPU-hours."]}}